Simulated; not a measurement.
{"formula": "SrScMgPt2", "space_group": "I-4m2", "property": "electric field gradients and quadrupole couplings", "method": {"name": "r²SCAN", "program": "dft", "known_error": "These runs use's own PAW data, which differ from the ground state's."}, "notes": ["The gradients are for atoms at rest. Vzz is the tensor's principal value of largest size. A coupling is the size of eQVzz/h, for the isotope's tabulated quadrupole moment Q (Stone, IAEA, INDC(NDS)-0833, 2021).", "Spin–orbit coupling is left out, which can move the gradients at and beside Pt. In our tests it moved some heavy elements' by next to nothing, and Bi's in Bi₂Se₃ by over half.", "We haven't compared a gradient at Pt with measurement, so the known error doesn't cover it."], "caution": "Some of these results are doubtful; see the notes after them.", "values": {"sites": {"Sr": {"Vzz_1e21_V_per_m2": 4.91, "asymmetry": 0.0, "isotope": "87Sr", "quadrupole_coupling_size_MHz": 36.2, "highest_NQR_line_MHz": 6.04}, "Sc": {"Vzz_1e21_V_per_m2": 1.96, "asymmetry": 0.0, "isotope": "45Sc", "quadrupole_coupling_size_MHz": 10.4, "highest_NQR_line_MHz": 2.24}, "Mg": {"Vzz_1e21_V_per_m2": 0.63, "asymmetry": 0.0, "isotope": "25Mg", "quadrupole_coupling_size_MHz": 3.04, "highest_NQR_line_MHz": 0.911}, "Pt": {"Vzz_1e21_V_per_m2": -24.3, "asymmetry": 0.61, "Vzz_axis": "along c (towards a neighbouring Pt)"}}}, "structure": {"cell": {"a": 4.349, "c": 11.832}, "sites": [["Sr", "2a", 0, 0, 0], ["Sc", "2c", 0, 0.5, 0.25], ["Mg", "2d", 0, 0.5, 0.75], ["Pt", "4e", 0, 0, 0.3861]], "relaxed_in": "r²SCAN", "starting_structure": "a calculated one from the Open Quantum Materials Database"}, "ground_state": {"method": "r²SCAN", "program": "dft", "energy_above_hull_meV_per_atom": 29, "magnetic_order": "none"}, "notes_on_the_results": {"notes": ["By Löwdin's projections in the DFT code, Pt's d orbitals hold 9.19 electrons, and dxy + dx²−y² − (dxz + dyz)/2 − dz² is +0.08, with z along the axis of Vzz. These counts move charge from anions to cations, so they compare only between sites with like neighbours, and to about 0.03 electron. A positive imbalance makes Vzz more positive, but uneven p orbitals, which aren't counted, often outweigh it.", "The gradient at Pt is what is left of large parts that cancel.", "At Sr, Sc and Mg, a coarser mesh of k-points may change the gradient by up to a quarter, or by 0.04 × 10²¹ V/m² where it is small."]}, "run_times": {"this_property": ["r²SCAN single point with electric field gradients (5 atoms, 4,000 k-points): 66 s on 4 vCPUs (Intel Xeon).", "r²SCAN single point with electric field gradients on a coarser k-mesh as a check (5 atoms, 1,728 k-points): 33 s on 4 vCPUs (Intel Xeon).", "r²SCAN single point (5 atoms, 864 k-points): 20 s on 4 vCPUs (AMD EPYC).", "Together these used 7.9 vCPU-minutes."]}}